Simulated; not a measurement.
{"formula": "Cs3Sc2Cl9", "space_group": "R-3c", "property": "spin–orbit splittings at the band edges", "method": {"name": "r²SCAN with spin–orbit coupling", "program": "dft", "known_error": "In our tests on 11 semiconductors with no atom heavier than tellurium, r²SCAN's split-off energies were typically 5% under the measured ones (in Carrier and Wei, arXiv:cond-mat/0403409), while its gaps are usually too narrow, and its spin splittings have had only one test against measurement (Sakano et al., arXiv:1205.3005)."}, "notes": ["The bands, and so the gap, were made self-consistent with spin–orbit coupling, with no atom moved.", "The crystal has an inversion, which with time reversal keeps every level twofold, so no band's spins are split.", "The remaining notes are on the crystal's structure and ground state.", "The gap of a halide in r²SCAN+rVV10 is typically 25 to 35% too narrow, by our tests."], "values": {"r²SCAN_gap_without_the_coupling_eV": 4.32, "r²SCAN_gap_with_the_coupling_eV": 4.32, "valence_top_at": "Γ", "conduction_bottom_at": "Γ", "valence_spin_splitting_meV": 0, "valence_spin_splitting_coefficient_α_eV_Å": 0, "conduction_spin_splitting_meV": 0, "conduction_spin_splitting_coefficient_α_eV_Å": 0}, "structure": {"cell": {"a": 12.598, "c": 17.848}, "sites": [["Cs", "18e", 0.339, 0, 0.25], ["Sc", "12c", 0, 0, 0.1518], ["Cl", "18e", 0.847, 0, 0.25], ["Cl", "36f", 0.0035, 0.1694, 0.4118]], "relaxed_in": "r²SCAN+rVV10", "starting_structure": "a measured one from the Crystallography Open Database"}, "ground_state": {"method": "r²SCAN+rVV10", "program": "dft", "energy_above_hull_meV_per_atom": 0, "magnetic_order": "none"}, "notes_on_the_results": {"notes": ["Without the coupling, neither edge is a threefold level that lies clear of the other bands, so no split-off energy is given."]}, "run_times": {"this_property": ["r²SCAN single point (28 atoms, 3×3×3 k-mesh): 20 s on 4 vCPUs (AMD EPYC).", "r²SCAN single point (28 atoms, 54 k-points): 13 s on 16 vCPUs (AMD EPYC).", "r²SCAN single point with band energies (28 atoms, 3×3×3 k-mesh, bands at 24 k-points): 14 s on 16 vCPUs (AMD EPYC).", "r²SCAN single point with band energies (28 atoms, 3×3×3 k-mesh, bands at 3 k-points): 25 s on 4 vCPUs (AMD EPYC).", "r²SCAN+SOC single point with band energies (28 atoms, 3×3×3 k-mesh, with a search for the band edges over many further k-points): 27 s on 16 vCPUs (AMD EPYC).", "Together these used 17 vCPU-minutes."]}}